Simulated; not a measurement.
{"formula": "Zr3Ni2Ga4", "space_group": "C2/m", "property": "orbital make-up of the electronic states", "method": {"name": "r²SCAN, with Löwdin's projections of the states", "program": "our DFT code", "known_error": "In our tests on 61 crystals, our DFT code and VASP agreed within 0.05 eV on a centre and 1 point on a share nine times in ten, but another choice of orbitals often changes a share by 10 to 60% of itself, and typically moves a centre by 0.1 eV, or by 0.3 for an early metal's d and 0.7 for a metal's p."}, "notes": ["Our DFT code projects the states on free atoms' orbitals, made orthogonal by Löwdin's method, and our own script averages over energy, so counts and shares are approximate.", "A shell's centre is the mean energy of the middle 80% of its filled states, over all its element's atoms, and its marks are the means around their 10% and 90% points. Its count includes its share of the bonds, so a formally empty shell has one too.", "Energies are from the Fermi level, and states are counted down to −12 eV, or −17 for Zr 4d, Ga 4s and Ga 4p. A shell may have gaps between its marks, so its centre is a mean and needn't be a level. Weight in a distant band can pull a mark far out, and the centre too.", "Densities of states are of both spins, and are converged to about 5%, except beside narrow peaks and in dips. Those at the Fermi level are averaged over about 0.1 eV, so beside a steep edge they take in its tail.", "The rest of the states lies in shells that aren't named, such as most elements' outer s, or in no orbital, as between the atoms. Most metals' empty p shells aren't projected on, so their neighbours' counts and shares take in part of that weight."], "caution": "The crystal's structure or ground state is in some doubt; see the notes after the results.", "structure": {"cell": {"a": 10.003, "b": 4.077, "c": 7.804, "beta": 110.2}, "sites": [["Zr", "2a", 0, 0, 0], ["Zr", "4i", 0.3637, 0, 0.316], ["Ni", "4i", 0.3155, 0, 0.637], ["Ga", "4i", 0.0792, 0, 0.3937], ["Ga", "4i", 0.2887, 0, 0.9299]], "relaxed_in": "r²SCAN", "starting_structure": "a calculated one from the Alexandria database"}, "values": {"filled_shells": {"Zr 4d": {"electrons_per_atom": 3.0, "centre_eV": -2.02, "lower_mark_eV": -5.9, "upper_mark_eV": -0.3}, "Ni 3d": {"electrons_per_atom": 8.8, "centre_eV": -2.16, "lower_mark_eV": -3.3, "upper_mark_eV": -1.0}, "Ga 4s": {"electrons_per_atom": 1.1, "centre_eV": -6.87, "lower_mark_eV": -8.9, "upper_mark_eV": -2.9}, "Ga 4p": {"electrons_per_atom": 2.4, "centre_eV": -2.76, "lower_mark_eV": -6.5, "upper_mark_eV": -0.7}}, "states_at_the_fermi_level_per_eV_per_atom": 0.51, "mean_states_per_eV_per_atom_in_ranges_from_the_fermi_level": {"−1.5 to 0 eV": 0.78, "−0.3 to 0 eV": 0.66, "0 to 0.3 eV": 0.49, "0 to 1.5 eV": 0.44}, "shares_at_the_fermi_level_percent": {"Zr 4d": 47, "Ni 3d": 27, "Ga 4p": 21, "Ga 4s": 1, "the rest": 4}, "states_at_the_fermi_level_per_eV_per_atom_of_its_element": {"Zr 4d": 0.72, "Ni 3d": 0.63, "Ga 4s": 0.016, "Ga 4p": 0.24}}, "ground_state": {"method": "r²SCAN", "program": "our DFT code", "energy_above_hull_meV_per_atom": 50, "magnetic_order": "antiferromagnetic", "kind_of_order_is_decided_in_this_method": false}, "notes_on_the_results": {"notes": ["Within 1.5 eV of the Fermi level the density of states, per eV and atom and averaged over about 0.1 eV, is highest (0.98) at the lower end of that range. Within 1.5 eV of the Fermi level it is lowest (0.32) at +1.45 eV.", "The remaining notes are on the crystal's structure and ground state.", "The magnetic order is undecided, since the lowest states are too close to rank with confidence. DFT often gives a metal weak moments that the real one lacks, so this one's may not be real."]}, "run_times": {"this_property": ["Our DFT code, r²SCAN single point with density of states (18 atoms, 180 k-points, 1,008-point k-mesh for the density of states, spin-polarised): 3.0 min on 16 vCPUs (AMD EPYC)."]}}